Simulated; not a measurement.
{"formula": "AmVO4", "space_group": "Fddd", "property": "orbital make-up of the electronic states", "method": {"name": "r²SCAN, with Löwdin's projections of the states", "program": "our DFT code", "known_error": "In our tests on 61 crystals, our DFT code and VASP agreed within 0.05 eV on a centre and 1 point on a share nine times in ten, but another choice of orbitals often changes a share by 10 to 60% of itself, and typically moves a centre by 0.1 eV, or by 0.3 for an early metal's d and 0.7 for a metal's p."}, "notes": ["Our DFT code projects the states on free atoms' orbitals, made orthogonal by Löwdin's method, and our own script averages over energy, so counts and shares are approximate.", "A shell's centre is the mean energy of the middle 80% of its filled states, over all its element's atoms, and its marks are the means around their 10% and 90% points. Its count includes its share of the bonds, so a formally empty shell has one too.", "What a shell has below the lowest energy that is counted, as in the 2s bands of N, O and F, is left out, so its count can be short.", "Energies are from the valence-band top, and states are counted down to −12 eV. A shell may have gaps between its marks, so its centre is a mean and needn't be a level. Weight in a distant band can pull a mark far out, and the centre too.", "In reality the 5f states of Am are much changed by spin–orbit coupling and by correlation, which are left out, so their figures are only a rough guide.", "The shares of the highest filled and the lowest empty state are means over any states that are degenerate with them. Those within 0.3 eV can differ, since a flatter band nearby can outweigh that state.", "The rest of the states lies in shells that aren't named, such as most elements' outer s, or in no orbital, as between the atoms. Most metals' empty p shells aren't projected on, so their neighbours' counts and shares take in part of that weight.", "The d shell of Am is wide enough to take in part of the neighbours' states, so its weight in the filled states can be too high.", "The remaining notes are on the crystal's structure and ground state.", "Nearly all the compounds of Am from which the hull is built are copies of like elements' compounds, so a missing competing phase is likelier than usual.", "A partly filled 5f shell has several states in r²SCAN, and a calculation can end in one that is up to 0.1 eV per atom above the lowest, with another gap and another ranking of the magnetic orders. In our tests against measurement, r²SCAN bound trivalent americium too weakly, by about 0.8 eV for each Am atom, and tetravalent by 0.4. So it can make americium divalent where it really isn't.", "The ground state's moments on americium are the spins alone, without the orbital moments that spin–orbit coupling brings. In trivalent americium, the usual kind, the orbital moment cancels the spin, so americium may really have no moment.", "r²SCAN puts the filled 5f levels of americium too high and the empty ones too low, so the real gap may be much wider than r²SCAN's, as it was by 1.5 to 2 eV in our tests of three dioxides.", "With spin–orbit coupling a gap in r²SCAN is usually too narrow, so it needn't be nearer the real one than the gap without.", "r²SCAN can choose the wrong magnetic order, or give one to a crystal that really has none."], "values": {"filled_shells": {"Am 6d": {"electrons_per_atom": 1.1, "centre_eV": -4.63, "lower_mark_eV": -5.7, "upper_mark_eV": -3.1}, "Am 5f": {"electrons_per_atom": 6.1, "centre_eV": -0.6, "lower_mark_eV": -2.4, "upper_mark_eV": -0.1}, "V 3d": {"electrons_per_atom": 2.9, "centre_eV": -4.97, "lower_mark_eV": -5.8, "upper_mark_eV": -3.6}, "O 2p": {"electrons_per_atom": 4.7, "centre_eV": -4.0, "lower_mark_eV": -5.6, "upper_mark_eV": -2.6}}, "shares_within_0.3_eV_of_the_valence_band_top_percent": {"Am 5f": 90, "O 2p": 7, "V 3d": 2, "Am 6d": 1, "the rest": 1}, "shares_within_0.3_eV_of_the_conduction_band_bottom_percent": {"Am 5f": 90, "O 2p": 5, "V 3d": 3, "Am 6d": 1, "the rest": 2}, "shares_of_the_highest_filled_state_percent": {"Am 5f": 88, "O 2p": 9, "Am 6d": 1, "the rest": 2}, "shares_of_the_lowest_empty_state_percent": {"Am 5f": 91, "O 2p": 4, "V 3d": 3, "Am 6d": 1, "the rest": 2}}, "structure": {"origin_choice": 2, "cell": {"a": 6.418, "b": 10.212, "c": 10.437}, "sites": [["Am", "8a", 0.125, 0.125, 0.125], ["V", "8b", 0.125, 0.125, 0.625], ["O", "32h", 0.0446, 0.2825, 0.9637]], "relaxed_in": "r²SCAN", "starting_structure": "a guess, made by putting other elements into another crystal's structure, with its cell estimated from like compounds, by learned potentials and a fit to DFT's volumes"}, "ground_state": {"method": "r²SCAN", "program": "our DFT code", "energy_above_hull_meV_per_atom": 0, "magnetic_order": "antiferromagnetic", "kind_of_order_is_decided_in_this_method": false}, "run_times": {"this_property": ["Our DFT code, r²SCAN single point with density of states (12 atoms, 6×6×6 k-mesh, 12×12×12 k-mesh for the density of states, spin-polarised): 1.7 min on 16 vCPUs (Intel Xeon)."]}}